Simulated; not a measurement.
{"formula": "SrGaF6", "space_group": "Fm-3m", "property": "electric field gradients and quadrupole couplings", "method": {"name": "r²SCAN", "program": "dft", "known_error": "In our tests on 74 crystals, none a known magnet or with a U, 83 quadrupole couplings lay typically 10% from the measured ones, but small ones can be far off, and in four salts with nearly degenerate d orbitals Fe's Mössbauer splittings were mostly 1.6 to 3 times too large."}, "notes": ["The gradients are for atoms at rest. Vzz is the tensor's principal value of largest size.", "The gradients are those of the magnetic state, whose order, uneven filling of the orbitals or slight distortion can give a site a gradient or an asymmetry that the structure's symmetry forbids. Where it makes a site's atoms differ, the largest is given.", "The remaining notes are on the crystal's structure and ground state.", "r²SCAN can give a metal moments that are too large, or that the real one lacks, and can choose the wrong order."], "caution": "The crystal's structure or ground state is in some doubt; see the notes after the results.", "structure": {"cell": {"a": 8.581}, "sites": [["Sr", "4a", 0, 0, 0], ["Ga", "4b", 0.5, 0.5, 0.5], ["F", "24e", 0.281, 0, 0]], "relaxed_in": "r²SCAN", "starting_structure": "a calculated one from the Alexandria database"}, "values": {"sites": {"Sr": {"Vzz_1e21_V_per_m2": 0.0}, "Ga": {"Vzz_1e21_V_per_m2": 0.0}, "F": {"Vzz_1e21_V_per_m2": 5.04, "asymmetry": 0.0, "Vzz_axis": "along ⟨100⟩ (towards a neighbouring Ga)"}}}, "ground_state": {"method": "r²SCAN", "program": "dft", "energy_above_hull_meV_per_atom": 187, "magnetic_order": "ferromagnetic", "kind_of_order_is_decided_in_this_method": false}, "notes_on_the_results": {"notes": ["Among the atoms of F, Vzz lies along 3 different directions.", "By Löwdin's projections, F's p orbital along the axis of Vzz holds 1.82 electrons, and the two across it 1.86 each on average. These counts move charge from anions to cations, so they compare only between sites with like neighbours, and to about 0.03 electron. In our tests an imbalance of under 0.2 electron followed the gradient poorly.", "The remaining notes are on the crystal's structure and ground state.", "The magnetic order is undecided, since the lowest states are too close to rank with confidence.", "The crystal's carriers and moments are those of holes in its anions' p bands. A functional without exact exchange spreads such holes too far, and so can a hybrid on the same symmetric structure. A real crystal would probably trap them, on single anions or in bonds between two, and not be a magnetic metal."]}, "run_times": {"this_property": ["r²SCAN single point with electric field gradients (8 atoms, 14×14×14 k-mesh, spin-polarised): 16 s on 16 vCPUs (AMD EPYC).", "r²SCAN single point with electric field gradients (8 atoms, 11×11×11 k-mesh, spin-polarised): 27 s on 4 vCPUs (AMD EPYC).", "r²SCAN single point (8 atoms, 8×8×8 k-mesh, spin-polarised): 20 s on 4 vCPUs (AMD EPYC).", "Together these used 7.4 vCPU-minutes."]}}